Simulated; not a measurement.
{"formula": "La2Rh3ZnSb4", "space_group": "P-4m2", "property": "relaxed structure and formation energy", "method": {"name": "r²SCAN", "program": "dft", "known_error": "On compounds other than oxides and halides in our tests, it missed measured formation enthalpies by 0.06 eV per atom and volumes by 1.6% on average. Its competing phases and elements may have used any of our builds. Put on one zero, their energies agreed within 0.13 meV per atom in nine of ten, but about one magnetic run in fifty ended in another state."}, "notes": ["A learned potential took the relaxation's first steps, and DFT finished it. No distortion of lower symmetry was looked for, except any that an order of spins or orbitals brings, so the crystal may be unstable against one.", "The values with spin–orbit coupling rest on a further run, with no atom moved. All the others leave it out.", "The hull is built from a list of measured and predicted phases of these elements, in the same method. Most of those were relaxed by a learned potential and then loosely by DFT, which in a few left the potential's cell as it was.", "In our tests the cohesive energies of 22 transition metals missed by 0.4 eV per atom on average, and a compound carries its elements' errors in proportion.", "The states at the Fermi level are averaged over about 0.1 eV.", "A label such as Rh1 counts that element's sites, in the structure's order.", "Our list of phases has no other structure of this formula, so none was compared."], "structure": {"cell": {"a": 4.578, "c": 10.569}, "sites": [["La", "2g", 0, 0.5, 0.251], ["Rh", "1a", 0, 0, 0], ["Rh", "2g", 0, 0.5, 0.619], ["Zn", "1b", 0.5, 0.5, 0], ["Sb", "1c", 0.5, 0.5, 0.5], ["Sb", "1d", 0, 0, 0.5], ["Sb", "2g", 0, 0.5, 0.8648]], "relaxed_in": "r²SCAN", "before_relaxation": {"source": "a calculated one from the Alexandria database", "space_group": "P-4m2", "cell": {"a": 4.592, "c": 10.661}, "sites": [["La", "2g", 0, 0.5, 0.2507], ["Rh", "1a", 0, 0, 0], ["Rh", "2g", 0, 0.5, 0.621], ["Zn", "1b", 0.5, 0.5, 0], ["Sb", "1c", 0.5, 0.5, 0.5], ["Sb", "1d", 0, 0, 0.5], ["Sb", "2g", 0, 0.5, 0.8645]]}}, "values": {"formation_energy_eV_per_atom": -0.859, "energy_above_hull_meV_per_atom": 69, "cohesive_energy_eV_per_atom": 4.44, "band_gap_eV": 0.0, "states_at_fermi_level_per_eV_per_atom": 0.44, "unenhanced_sommerfeld_coefficient_mJ_per_K2_per_mol_of_atoms": 1.04, "density_g_per_cm3": 8.54, "volume_Å3_per_atom": 22.15, "magnetic_order": "none", "formation_energy_with_spin_orbit_eV_per_atom": -0.854, "band_gap_with_spin_orbit_eV": 0.0, "states_at_fermi_level_with_spin_orbit_per_eV_per_atom": 0.44, "dimensions_of_bonding": 3, "is_polar": false, "nearest_neighbours_Å": {"Rh–Sb": 2.6, "Zn–Sb": 2.7, "La–Sb": 3.46}, "neighbours": {"La": "8 Sb (4 at 3.46 and 4 at 3.49 Å), 6 Rh (2 at 3.50 and 4 at 3.52 Å) and 2 Zn at 3.50 Å [1 more Sb at 4.08 Å]", "Rh1": "4 Sb at 2.70 Å, 4 Zn at 3.24 Å and 4 La at 3.50 Å", "Rh2": "5 Sb (1 at 2.60 and 4 at 2.61 Å) and 4 La at 3.52 Å", "Zn": "4 Sb at 2.70 Å, 4 Rh at 3.24 Å and 4 La at 3.50 Å", "Sb1 and Sb2": "4 Rh at 2.61 Å, 4 Sb at 3.24 Å and 4 La at 3.49 Å", "Sb3": "3 Rh (1 at 2.60 and 2 at 2.70 Å), 2 Zn at 2.70 Å and 4 La at 3.46 Å [1 more La at 4.08 Å]"}, "lowest_mixture_of_other_formulas": [{"formula": "La2Rh3Sb4", "space_group": "Pnma", "share_of_atoms": 0.375, "formation_energy_eV_per_atom": -0.991, "structure_is_by_analogy": true}, {"formula": "Rh4Zn3Sb", "space_group": "I4/mmm", "share_of_atoms": 0.267, "formation_energy_eV_per_atom": -0.509, "structure_is_from": "Alexandria"}, {"formula": "LaSb", "space_group": "Fm-3m", "share_of_atoms": 0.233, "formation_energy_eV_per_atom": -1.534, "structure_is_from": "the Materials Project"}, {"formula": "RhSb2", "space_group": "P2_1/c", "share_of_atoms": 0.125, "formation_energy_eV_per_atom": -0.505, "structure_is_from": "the Materials Project"}], "energy_above_that_mixture_meV_per_atom": 69}, "notes_on_the_results": {"notes": ["The formation energy is relative to double hcp La, fcc Rh, hcp Zn and rhombohedral Sb.", "No lower state came from starting with parallel spins."]}, "run_times": {"relaxation_and_ground_state": ["The learned potential PET-MAD, first guess at the structure, which DFT may not use (10 atoms): 11 s on 4 vCPUs (AMD EPYC).", "r²SCAN single point, 5 runs (10 atoms): from 13 s (144 k-points, light settings) to 27 s (384 k-points) on 4 vCPUs (AMD EPYC), summing to 1.7 min.", "r²SCAN relaxation (10 atoms, 192 k-points, 6 steps): 12 s on 16 vCPUs (AMD EPYC).", "r²SCAN single point with band energies (10 atoms, 196 k-points, bands at 121 k-points): 13 s on 16 vCPUs (AMD EPYC).", "r²SCAN single point with density of states (10 atoms, 147 k-points, 1,176-point k-mesh for the density of states): 16 s on 16 vCPUs (AMD EPYC).", "r²SCAN+SOC single point with density of states (10 atoms, 147 k-points, 1,176-point k-mesh for the density of states): 41 s on 16 vCPUs (AMD EPYC).", "Together these used 30 vCPU-minutes."]}}